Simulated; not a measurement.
{"material": "amorphous Hf₆₃Si₂₅La₁₂ oxide", "family": "amorphous high-κ oxides", "design": {"base": "Hf", "second": "Si", "second_percent": 25, "third": "La", "third_percent": 12, "fourth": null, "fourth_percent": 0, "nitrogen": 0}, "nominal_atomic_percent": {"Hf": 21.43, "La": 4.08, "O": 65.99, "Si": 8.5}, "method": "The learned potential PET-MAD-S 1.6 cooled 6 melts of about 100 atoms (starting temperature 4200 to 4500 K) at 93 to 98 K/ps, with its pressure corrected to DFT's, to 45% of their starting temperature, and then to 300 K in a few ps. r²SCAN+rVV10 then relaxed each glass's atoms and volume at 0 K. Springs kept the hot anions from pairing. So fast a quench leaves more disorder than a real glass has, and the composition may really crystallise or unmix. VASP then calculated the cells in r²SCAN+rVV10 at one k-point, without spin. A cell counts as relaxed if no force is over 0.15 eV/Å. A learned potential proposes how the ions follow a strain or a field, and directions in which it slides are pinned. That can leave one cell's modulus a fifth too high. The moduli are Voigt's averages, an upper bound. Neighbours are counted within 1.32 times the cation's usual distance to its three nearest anions, and their means are over the cations. The mean bond length averages each kind of bond's median. The formation energy is from the elements' crystals and molecules, whose runs had their own cutoff and k-meshes, with no correction. The electrons' responses are plain r²SCAN's. The spectrum is of independent electrons on a finer mesh, with the empty bands raised by HSE06's shift. Tauc's line is fitted where α is 30,000 to 200,000 per cm, and no gap is given where it ends well below the cells' lowest transitions. The index is at 633 nm, from ε∞ in a finite field, with that spectrum's dispersion.", "check_against_measurements": {"summary": "Against measurements on dense films and bulk glasses of oxides and oxynitrides, this method's mean error, and its root-mean-square error in a change, were: density 1% low and 5% (45 cases); Young's modulus 18% low and 21% (29 cases); index 1% high and 3% (34 cases); dielectric constant κ 3% low and 37% (76 cases); Tauc gap 13% low and 23% (31 cases, and 1 with no value). Over amorphous materials of all sorts, they were 1% high and 2% for 50 bond lengths, and 1% high and 13% for 53 coordination numbers. No formation energy or thermal conductivity was compared.", "properties": {"density": {"bar": "met", "least_change_taken_as_resolved": "12%"}, "Young's modulus": {"bar": "missed, with an error in a change of 21% (23% among films), against a bar of 11% and 64% for predicting no change", "least_change_taken_as_resolved": "26%"}, "refractive index": {"bar": "missed, with an error in a change of 4.1% among films, against a bar of 3.5% and 19% for predicting no change", "least_change_taken_as_resolved": "7%"}, "dielectric constant κ": {"bar": "missed, with an error in a change of 37% (45% among films), against a bar of 15% and 90% for predicting no change", "least_change_taken_as_resolved": "57%"}, "Tauc gap": {"bar": "missed, with an error in a change of 23%, against a bar of 9% and 39% for predicting no change", "least_change_taken_as_resolved": "26%"}, "mean bond length": {"bar": "missed, with an error in a change of 2.7% among films, against a bar of 2% and 22% for predicting no change", "least_change_taken_as_resolved": "4%"}, "mean coordination number": {"bar": "missed, with an error in a change of 13% (15% among films), against a bar of 10% and 69% for predicting no change", "least_change_taken_as_resolved": "17%"}}}, "density_g_per_cm3": {"mean": 7.381, "standard_error": 0.048, "cells": 6}, "youngs_modulus_gpa": {"mean": 112.568, "standard_error": 5.092, "cells": 6}, "refractive_index": {"mean": 1.954, "standard_error": 0.005, "cells": 4}, "static_dielectric_constant": {"mean": 16.027, "standard_error": 0.348, "cells": 4}, "tauc_gap_ev": {"mean": 5.745, "standard_error": 0.024, "cells": 4}, "mean_coordination": {"mean": 5.921, "standard_error": 0.073, "cells": 6}, "mean_bond_length_angstrom": {"mean": 2.095, "standard_error": 0.008, "cells": 6}, "formation_energy_ev_per_atom": {"mean": -3.541, "standard_error": 0.008, "cells": 6}, "reuss_lower_bound_on_youngs_modulus_gpa": 100.145, "neighbours": {"Hf": {"O": {"number": 6.297, "median_distance_angstrom": 2.107}}, "La": {"O": {"number": 7.833, "median_distance_angstrom": 2.552}}, "O": {"Hf": {"number": 2.046, "median_distance_angstrom": 2.107}, "La": {"number": 0.477, "median_distance_angstrom": 2.552}, "Si": {"number": 0.528, "median_distance_angstrom": 1.634}}, "Si": {"O": {"number": 4.078, "median_distance_angstrom": 1.634}}}, "spectrum": {"note": "Near and below the gap it includes the defect states that so fast a quench leaves.", "photon_energy_ev": [4.7, 5.2, 5.7, 6.2, 6.7, 7.2, 7.7, 8.2, 8.7], "epsilon_2": [0.0, 0.0, 0.02, 0.258, 0.967, 2.242, 3.362, 4.075, 4.309]}, "notes_on_the_results": {"remarks": ["HSE06's highest filled and lowest empty levels at Γ, which may be a defect's, lie 5.54, 5.56, 5.36, 5.48 eV apart in the cells. It puts the six levels on each side of the gap 1.21 eV further apart, on average, than r²SCAN does.", "Tauc's line is fitted to the cells' mean r²SCAN spectrum of independent electrons, raised by that much, where α is 30,000 to 200,000 cm⁻¹. α first reaches 10,000 cm⁻¹ at 5.90 eV and 100,000 cm⁻¹ at 6.60 eV.", "The cells' own indices are 1.959, 1.952, 1.940, 1.964, and those cells' mean density is 7.360 g/cm³."]}, "run_times": ["melt and quench on the learned potential PET-MAD-S 1.6 (with VASP's single points, to correct its pressure), 6 runs (97 to 103 atoms): 9,818 to 14,248 s each on 4 vCPUs (AMD EPYC).", "r²SCAN+rVV10 relaxation in VASP, 6 runs (97 to 103 atoms): 316 to 1,368 s each on 16 vCPUs (AMD EPYC, Intel Xeon).", "r²SCAN response to a field in VASP, 4 runs (97 to 103 atoms): 1,852 to 3,188 s each on 16 vCPUs (AMD EPYC, Intel Xeon).", "r²SCAN+rVV10 force constants in VASP, 4 runs (97 to 103 atoms): 749 to 930 s each on 16 vCPUs (AMD EPYC, Intel Xeon).", "r²SCAN+rVV10 elastic constants in VASP, 6 runs (97 to 103 atoms): 1,078 to 3,733 s each on 16 vCPUs (AMD EPYC, Intel Xeon).", "HSE06 levels in VASP, 4 runs (97 to 103 atoms): 248 to 325 s each on 16 vCPUs (AMD EPYC, Intel Xeon).", "r²SCAN optical spectrum in VASP, 4 runs (97 to 103 atoms): 629 to 1,526 s each on 16 vCPUs (AMD EPYC, Intel Xeon)."]}